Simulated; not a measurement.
{"formula": "AgC6F5", "space_group": "Cmcm", "property": "point defect", "of": {"defect": "Cl on F's site", "site": ["F", "8g", 0.2429, 0.3996, 0.25]}, "method": {"name": "r²SCAN+rVV10 supercell at one k-point, searched from several starting structures in PBEsol, corrected for its size, and set against HSE06's band edges", "program": "VASP 6.6.1, with our DFT code for the band edges and the permittivity, and pydefect 0.10.1 for the correction"}, "notes": ["Charges from +2 to −2 were calculated, in a supercell of 96 atoms whose images lie 11.0 Å apart. There, at one mean-value k-point, away from Γ, VASP relaxed 18 defect structures with PBEsol, and then, with r²SCAN+rVV10, the best at each charge that the defect held. A relaxation stops, often at its first step in the second functional, once it is predicted to gain under 4 meV more in the first or 8 meV in the second, and that gain is counted. One that runs out of steps may have up to 50 meV left. The size correction (after Kumagai and Oba) uses a static permittivity of 3.0 to 4.1 by axis. Of three sites it is on the one that is lowest at a charge of 0, by 0.07 and 0.16 eV in PBEsol. Its other charges were started only there, and on another site its levels may differ.", "The remaining notes are on the crystal's structure and ground state.", "r²SCAN+rVV10 puts Cu's and Ag's filled d levels too high, so such a compound's gap is typically 1 to 2 eV too narrow, and can close."], "caution": "Some of these results are doubtful; see the notes after them.", "values": {"host_band_gap_eV": 4.0, "stable_charges": [0, -2], "further_charges_may_be_stable": true, "transition_levels": [{"charges": "0/-2", "above_valence_band_eV": 3.91, "below_conduction_band_eV": 0.08}], "formation_energy_with_fermi_level_at_valence_band_top_eV": {"0": 0.44, "-2": 8.27}, "formation_energy_with_fermi_level_in_mid_gap_eV": 0.44, "growth_for_these_energies": {"favours_the_defect": "most", "chemical_potentials_from_elements_at_0_K_eV": {"Cl": -1.33, "F": -2.54}, "in_equilibrium_with": ["the phases into which the crystal would decompose, in its place", "elemental C", "solid Ag₂F from the Materials Project", "solid CF₄ from the Materials Project", "solid AgCl from the Materials Project"]}}, "structure": {"cell": {"a": 9.677, "b": 11.279, "c": 5.517}, "sites": [["Ag", "4a", 0, 0, 0], ["C", "4c", 0, 0.1503, 0.25], ["C", "4c", 0, 0.4008, 0.25], ["C", "8g", 0.1216, 0.2168, 0.25], ["C", "8g", 0.1239, 0.3393, 0.25], ["F", "4c", 0, 0.5186, 0.25], ["F", "8g", 0.2429, 0.3996, 0.25], ["F", "8g", 0.245, 0.1619, 0.25]], "relaxed_in": "r²SCAN+rVV10", "starting_structure": "a measured one from the Crystallography Open Database"}, "ground_state": {"method": "r²SCAN+rVV10", "program": "our DFT code", "energy_above_hull_meV_per_atom": 391, "magnetic_order": "none"}, "notes_on_the_results": {"notes": ["Aligned by the mean electrostatic potential, HSE06's valence-band top lies 0.49 eV below r²SCAN+rVV10's, and its conduction-band bottom 0.38 eV above r²SCAN+rVV10's, whose gap is 3.13 eV with the supercell's settings. Unless it is said below, a deep level stays put while those edges move, so its depth changes by that edge's shift.", "The level (0/−2) is where those two charges cross, but the charge −1 may be stable between them, since no state was found that holds its hole, but with a calculated band mass of 0.95 free-electron masses that would be bound too tightly for a hydrogen-like model. The charge of 0 may not be stable at all, since the state at a charge of −1 may lie lower.", "At a charge of 0, it has 1 C at 1.70 Å, where F had 1 C at 1.34 Å. At a charge of −2, it has 2 Ag at 2.62 Å, 4 F at 2.92 to 3.06 Å and 4 C at 3.12 to 3.17 Å, where F had 1 C at 1.34 Å and 1 F at 2.68 Å (of which 1 C is now 3.63 Å away), and lies 2.8 Å off the site.", "These energies put the crystal 391 meV per atom above its competing phases of other formulas, so it is taken as level with them, which narrows the chemical potentials' range or fixes them.", "These further numbers aren't settled. With a calculated band mass of 0.95 free-electron masses, a hydrogen-like model would bind the hole at a charge of −1 by roughly 4.2 eV, though it doesn't hold for so tight an orbit.", "Cl₂ and F₂ are taken as no richer than at 1000 K and 1 bar, and all else is at 0 K. No growth is in equilibrium with so unstable a crystal. Its own atoms' chemical potentials are on average 0.39 eV higher than those that are used, and one element's may be many times that, which would shift the formation energies, but not the levels. The supercell's shape and volume were held, and the strain around this Cl reaches its images, so the formation energies may be too high or too low.", "The size correction reaches 1.8 eV, so the energy at a charge of −2 is less sure. The level (0/−2) lies inside r²SCAN's own conduction band, and would leave the gap if it moved with that edge to HSE06's. The level (0/−2) lies so near the conduction-band bottom that the charge −2 may not be stable. At a charge of −2 it has moved so far that it is really an interstitial beside a vacancy. An electron that might trap itself beside it wasn't sought. Only the nearest neighbours are listed, so longer bonds may be left out. HSE06 often makes so wide a gap too narrow, by a few tenths of an eV or, in the widest, by over 2 eV, so levels may lie further from one edge or both than is given, and one just inside the true gap may be missed. The edges' error also passes into the formation energies of charged states, and of those with a shallow or localised carrier."], "on_the_method": {"known_error": "This sort of defect wasn't checked systematically, but donors' levels deeper than 0.1 eV were 0.4 eV from measured ones on average, and anion vacancies' 0.6 eV; formation energies were 0.5 eV off for Schottky and Frenkel pairs, nearly all in halides, and a like calculation of neutral oxygen vacancies was 0.8 eV off."}}, "run_times": {"this_property": ["Our DFT code, r²SCAN single point, 2 runs (24 atoms): 12 s (32 k-points) and 21 s (128 k-points) on 4 vCPUs (AMD EPYC).", "Our DFT code, r²SCAN single point with band energies (24 atoms, 32 k-points, bands at 56 k-points): 11 s on 16 vCPUs (AMD EPYC).", "Our DFT code, r²SCAN single point with band energies, 2 runs (24 atoms, 32 k-points): 14 s (bands at 15 k-points) and 16 s (bands at 21 k-points) on 4 vCPUs (AMD EPYC).", "Our DFT code, HSE06 single point with band energies (24 atoms, 16 k-points, bands at 2 k-points): 45 s on 16 vCPUs (AMD EPYC).", "Our DFT code, r²SCAN single point with band energies (24 atoms, 64 k-points, bands at 4 k-points): 19 s on 4 vCPUs (AMD EPYC).", "Our DFT code, r²SCAN DFPT Γ-point phonons, permittivity and Born charges with their ground state (24 atoms, 32 k-points, further k-points of its own for the field's response): 47 s on 16 vCPUs (AMD EPYC).", "pydefect, finite-size charge corrections, 13 runs: 2 to 4 s each on 4 vCPUs (AMD EPYC), summing to 33 s.", "Its runs, timed or not, include those on the perfect crystal, and any on an element, but not those behind its hull of competing phases."]}}